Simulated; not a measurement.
{"formula": "Ba2ScSbO6", "space_group": "Fm-3m", "property": "spin–orbit splittings at the band edges", "method": {"name": "r²SCAN with spin–orbit coupling", "program": "dft", "known_error": "In our tests on 11 semiconductors with no atom heavier than tellurium, r²SCAN's split-off energies were typically 5% under the measured ones (in Carrier and Wei, arXiv:cond-mat/0403409), while its gaps are usually too narrow, and its spin splittings have had only one test against measurement (Sakano et al., arXiv:1205.3005)."}, "notes": ["The bands, and so the gap, were made self-consistent with spin–orbit coupling, with no atom moved.", "The crystal has an inversion, which with time reversal keeps every level twofold, so no band's spins are split.", "The remaining notes are on the crystal's structure and ground state.", "The gap in r²SCAN is typically 20 to 30% too narrow, by our tests."], "values": {"r²SCAN_gap_without_the_coupling_eV": 4.19, "r²SCAN_gap_with_the_coupling_eV": 4.19, "valence_top_at": "Γ", "conduction_bottom_at": "X", "valence_split_off_energy_eV": 0.018, "valence_spin_splitting_meV": 0, "valence_spin_splitting_coefficient_α_eV_Å": 0, "conduction_spin_splitting_meV": 0, "conduction_spin_splitting_coefficient_α_eV_Å": 0}, "measured": ["Measured: band gap 4.2 eV (powder, diffuse reflectance)."], "structure": {"cell": {"a": 8.221}, "sites": [["Ba", "8c", 0.25, 0.25, 0.25], ["Sc", "4a", 0, 0, 0], ["Sb", "4b", 0.5, 0.5, 0.5], ["O", "24e", 0.257, 0, 0]], "relaxed_in": "r²SCAN", "starting_structure": "a guess, made by putting other elements into a known structure and scaling its cell"}, "ground_state": {"method": "r²SCAN", "program": "dft", "energy_above_hull_meV_per_atom": 0, "magnetic_order": "none"}, "notes_on_the_results": {"notes": ["Without the coupling, the valence edge at Γ is a threefold level. With it, the edge there is fourfold, counting spins, and a twofold level lies 18 meV lower, which is the split-off energy.", "Without the coupling, the conduction edge isn't a threefold level that lies clear of the other bands, so it gets no split-off energy.", "The remaining notes are on the crystal's structure and ground state.", "The crystal's relaxation began in space group P2_1/c with 20 atoms in the primitive cell, and ended within 0.03 Å of the higher symmetry of space group Fm-3m."]}, "run_times": {"this_property": ["r²SCAN+SOC single point with band energies (10 atoms, 4×4×4 k-mesh, with a search for the band edges over many further k-points): 8 s on 16 vCPUs (AMD EPYC)."]}}